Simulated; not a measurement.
{"material": "amorphous SiO₂/largely crystalline HfO₂ with an oxide layer of 50% P and 50% V, at 10.9×10¹⁴ cations/cm²", "family": "thinner and thicker dipole layers between amorphous silica and largely crystalline hafnia", "design": {"dopant": "P", "codopant": "V", "share": 50, "cations": 12}, "added_cations_1e14_per_cm2": {"P": 5.44, "V": 5.44}, "method": "Learned potentials made this structure. NEP89 quenched the two films, and PET-MAD relaxed them, and then, with every mass set to 25 u, melted the middle of the stack at 5000 K, held it at 3200 K for 4.5 ps, cooled it to 1400 K in 9 ps and then to 100 K, and relaxed it. r²SCAN at 500 eV (PAW, Γ point, dipole correction) then relaxed it for up to 12 steps, towards 0.12 eV/Å. Atoms tagged 0 stayed where the potentials put them, and those tagged 2 moved as one body. The undoped stacks' and crystalline oxides' values were calculated beforehand in the DFT code, with the same PAW files. A threshold shift is the vacuum step of a blank, which is the same stack with a layer of HfO₂, less this stack's. In trials with P alone, at eight cations a cell, no chain of bonds joined the silica to the hafnia in 3 of 16 cells. The shift of such a cell is that of two separate faces with the oxide between them, and not of a bonded gate stack. The blank's layer has as many cations as this one. What HSE06 adds to the blank is taken from a blank with eight. No cell was tested for whether bonds still join the silica to the hafnia.", "check_against_measurements": "At this dose the method failed its check. With La, Al and Y, mean shifts from the blank were 0.37 V off, where predicting no shift gives 0.29, though the three came out in the measured order. From the stack with no layer, which wasn't the check's zero, they were 0.20 V off. The measured values were interpolated or scaled from other doses, and the other elements and quantities are unchecked at this one. No measured shift was compared for P. No measured shift was compared for V.", "limits": "There is no silicon channel, gate metal or fixed charge, and the layer was put at the interface by hand. The potentials have no explicit long-range electrostatics. PET-MAD's energies favour large dipoles more than r²SCAN's do, so it probably exaggerates differences between layers. The slab's free faces can set its gap. The melt's height is fixed by an assumed volume for each oxide, which the added thickness mostly repeats.", "note": "This is one small glass. Its step scatters from glass to glass by 0.6 to 1.2 V, depending on the layer, so only the mean of many is a prediction. A state's shares are as the DFT code divides it among the atoms, and another division would give other shares.", "zero_of_the_shifts": "The blank only adds HfO₂ to HfO₂, which should shift nothing, yet its vacuum step lies 0.41 ± 0.05 V from that of the stack with no layer, for an unknown cause. So the zero of these shifts is unsure by about that much, and those from the blank were mostly more negative than the measured ones.", "left_out_of_the_mean_because": "the gap was under 0.2 eV", "r2SCAN": {"vacuum_step_hafnia_less_silica_eV": -1.615, "slab_gap_eV": 0.054, "highest_filled_state_shares": {"O": 0.94, "Si": 0.06, "Hf": 0.0, "P": 0.0, "V": 0.0}, "lowest_empty_state_shares": {"O": 0.25, "Si": 0.0, "Hf": 0.02, "P": 0.01, "V": 0.72}, "threshold_shift_V": -0.179, "largest_force_left_eV_per_angstrom": 0.092, "dopants": {"P": {"effective_coordination_number": 3.9, "oxygen_bond_angstrom": 1.532, "share_of_its_oxygens_on_Si": 0.27, "share_of_its_oxygens_on_Hf": 0.23}, "V": {"effective_coordination_number": 3.63, "oxygen_bond_angstrom": 1.714, "share_of_its_oxygens_on_Si": 0.12, "share_of_its_oxygens_on_Hf": 0.42}}, "Si_O_Si_bridges": 43, "oxygens_on_one_Si": 10, "O_O_bonds": 0}, "structure_from_the_learned_potentials": {"cell_angstrom": [10.5, 10.5, 32.0], "elements": "O O O O O O O O O O Si O O Si O Si O Si Si Si O O Si O Si Si O O O O O O O O O Si Si Si Si O O O O Si Si Si Si O O O O O O Si O Si Si Si O Si Si O O O Si O O O O O O O O O Hf O O Hf O O O O Hf Hf O Hf Hf O O O O O O O Hf Hf Hf O O O Hf O O O O Hf O O O O O Hf Hf O O O O Hf O O O Hf Hf O O Hf Hf O O O Hf O Hf O O Hf Hf O Hf O Hf O O O O O O O P O O O O V O O O O V O P O O O O O O V O P O P O V O O O O O O O V P V O P", "tags": "111111010110011001101100110001111110100000001100101011010100010101000000212212122222111121121111122112211112221212222211212122112222211111212211111111111111111111111111111111111111111111", "positions_angstrom": [[4.066, 5.891, 13.529], [6.373, 6.398, 12.587], [8.451, 9.72, 10.265], [0.542, 10.361, 10.616], [10.467, 4.364, 10.469], [3.577, 0.04, 14.541], [4.453, 9.65, 6.767], [9.484, 1.484, 14.948], [8.537, 1.467, 6.318], [9.21, 6.455, 11.151], [4.99, 5.633, 12.191], [7.376, 3.233, 5.006], [0.946, 4.693, 7.007], [3.669, 3.118, 12.245], [5.822, 0.325, 10.674], [6.876, 3.673, 8.929], [5.668, 2.308, 6.53], [3.503, 0.048, 12.904], [1.154, 3.269, 10.491], [7.638, 4.477, 6.046], [7.707, 4.589, 10.007], [6.972, 2.122, 9.354], [7.037, 1.801, 5.791], [3.736, 7.984, 8.826], [3.499, 4.81, 14.621], [9.758, 10.057, 9.512], [4.227, 7.091, 6.419], [0.634, 2.072, 6.599], [2.06, 8.692, 6.901], [7.02, 9.054, 12.472], [5.034, 4.003, 11.989], [4.427, 6.218, 10.782], [8.67, 2.573, 12.568], [0.617, 2.229, 11.64], [0.346, 6.149, 13.319], [10.15, 5.696, 7.031], [9.804, 7.078, 12.51], [1.544, 3.213, 7.337], [5.978, 0.838, 9.178], [6.539, 0.26, 5.414], [0.088, 8.867, 8.733], [5.784, 6.479, 8.396], [7.687, 3.846, 7.544], [4.573, 2.698, 7.656], [7.058, 7.688, 13.288], [4.935, 7.195, 9.585], [0.469, 8.68, 7.151], [9.09, 5.178, 5.906], [5.869, 8.268, 10.304], [5.279, 3.87, 8.571], [4.514, 9.446, 12.336], [10.352, 9.984, 6.375], [2.59, 3.683, 11.166], [5.874, 9.422, 11.408], [9.738, 0.863, 8.506], [0.563, 5.084, 14.501], [5.798, 6.813, 6.789], [9.204, 5.274, 10.029], [4.536, 1.378, 8.612], [9.944, 0.983, 6.905], [3.575, 8.362, 7.237], [8.603, 7.35, 13.57], [6.461, 5.6, 5.96], [3.295, 3.448, 13.788], [6.073, 9.755, 6.63], [3.774, 1.5, 12.234], [9.519, 5.755, 8.524], [6.605, 8.215, 6.478], [3.15, 3.108, 6.996], [6.627, 10.364, 8.046], [1.504, 2.949, 8.924], [10.481, 7.232, 6.634], [4.6, 1.369, 25.177], [3.135, 0.055, 17.035], [1.098, 8.09, 26.567], [1.095, 9.344, 24.984], [6.879, 7.539, 19.832], [6.347, 5.505, 25.466], [1.679, 4.817, 20.496], [1.1, 6.618, 25.179], [6.346, 4.131, 26.937], [8.094, 9.346, 24.984], [9.847, 5.507, 25.467], [4.6, 2.838, 26.568], [10.011, 3.229, 16.64], [1.029, 4.46, 22.752], [9.49, 0.682, 19.156], [9.87, 5.229, 23.43], [8.097, 6.621, 25.176], [8.654, 9.521, 18.692], [2.806, 5.256, 23.26], [1.101, 4.093, 24.987], [0.894, 2.56, 19.6], [3.308, 2.34, 18.629], [5.311, 6.113, 20.335], [1.159, 0.658, 22.333], [3.974, 0.482, 18.881], [2.849, 1.691, 26.994], [2.847, 4.132, 26.945], [2.482, 6.982, 17.98], [8.105, 4.578, 22.605], [9.843, 1.692, 26.994], [2.849, 6.942, 26.994], [8.371, 6.534, 21.953], [2.803, 0.754, 20.692], [6.816, 2.83, 19.964], [10.388, 5.027, 18.277], [6.347, 9.382, 26.942], [8.098, 1.374, 25.168], [4.598, 6.621, 25.175], [2.881, 0.034, 23.183], [9.845, 0.256, 25.467], [4.516, 4.259, 22.952], [6.346, 6.94, 26.994], [9.847, 6.942, 26.993], [4.604, 9.345, 24.982], [4.595, 4.093, 24.986], [2.847, 0.256, 25.467], [6.861, 4.731, 20.67], [5.72, 7.226, 22.034], [1.097, 1.369, 25.184], [4.548, 0.513, 22.088], [4.599, 8.09, 26.566], [1.449, 2.614, 22.235], [2.848, 9.383, 26.936], [8.098, 2.84, 26.563], [2.988, 2.868, 20.438], [5.085, 1.961, 20.37], [8.098, 4.098, 24.981], [6.352, 1.689, 26.991], [8.097, 8.091, 26.568], [9.846, 4.134, 26.938], [6.35, 0.253, 25.466], [4.049, 2.447, 22.531], [7.645, 0.853, 20.188], [6.74, 9.482, 19.015], [8.084, 0.677, 22.344], [0.768, 7.393, 20.263], [1.098, 2.842, 26.571], [7.939, 9.251, 21.762], [2.848, 5.504, 25.471], [9.842, 9.383, 26.939], [6.282, 0.464, 23.162], [10.456, 0.253, 20.786], [6.522, 6.166, 16.061], [8.108, 4.798, 17.282], [4.854, 6.319, 18.362], [1.99, 1.782, 15.512], [6.012, 7.589, 16.081], [5.233, 9.963, 20.455], [4.397, 7.563, 16.301], [6.604, 8.464, 17.142], [8.895, 2.876, 19.27], [7.294, 7.715, 21.556], [8.118, 1.578, 17.094], [4.234, 8.751, 18.53], [0.21, 3.633, 13.953], [6.228, 8.116, 14.667], [6.131, 4.413, 16.627], [0.163, 8.422, 12.175], [0.556, 9.913, 12.066], [10.064, 5.515, 15.797], [6.311, 5.036, 23.338], [9.861, 0.598, 23.295], [4.248, 4.506, 20.906], [6.68, 3.199, 15.637], [6.584, 0.373, 15.217], [10.299, 3.782, 19.687], [2.038, 5.271, 15.14], [9.508, 1.718, 16.407], [9.874, 4.174, 21.301], [3.164, 0.956, 15.78], [5.986, 3.641, 18.14], [10.07, 2.156, 13.106], [10.424, 0.919, 17.33], [4.525, 1.77, 16.016], [5.858, 0.562, 17.965], [3.357, 6.992, 20.555], [2.028, 9.968, 12.525], [10.19, 0.233, 12.987], [4.495, 4.618, 15.921], [6.257, 1.42, 16.313], [9.558, 4.683, 16.992], [1.962, 6.484, 19.778], [7.701, 2.674, 21.976], [3.936, 7.45, 17.831]]}, "structure_after_r2SCAN": {"cell_angstrom": [10.5, 10.5, 32.0], "elements": "O O O O O O O O O O Si O O Si O Si O Si Si Si O O Si O Si Si O O O O O O O O O Si Si Si Si O O O O Si Si Si Si O O O O O O Si O Si Si Si O Si Si O O O Si O O O O O O O O O Hf O O Hf O O O O Hf Hf O Hf Hf O O O O O O O Hf Hf Hf O O O Hf O O O O Hf O O O O O Hf Hf O O O O Hf O O O Hf Hf O O Hf Hf O O O Hf O Hf O O Hf Hf O Hf O Hf O O O O O O O P O O O O V O O O O V O P O O O O O O V O P O P O V O O O O O O O V P V O P", "tags": "111111010110011001101100110001111110100000001100101011010100010101000000212212122222111121121111122112211112221212222211212122112222211111212211111111111111111111111111111111111111111111", "positions_angstrom": [[3.98, 5.804, 13.467], [6.304, 6.323, 12.536], [8.475, 9.716, 10.29], [0.553, 10.32, 10.596], [10.439, 4.385, 10.48], [3.592, -0.082, 14.445], [4.453, 9.65, 6.767], [9.25, 1.472, 14.796], [8.537, 1.467, 6.318], [9.128, 6.476, 11.113], [4.92, 5.561, 12.134], [7.376, 3.233, 5.006], [0.946, 4.693, 7.007], [3.614, 3.045, 12.205], [5.809, 0.301, 10.665], [6.876, 3.673, 8.929], [5.668, 2.308, 6.53], [3.42, -0.027, 12.816], [1.099, 3.266, 10.469], [7.638, 4.477, 6.046], [7.688, 4.588, 10.01], [6.969, 2.122, 9.363], [7.037, 1.801, 5.791], [3.736, 7.984, 8.826], [3.388, 4.732, 14.548], [9.754, 10.052, 9.5], [4.227, 7.091, 6.419], [0.634, 2.072, 6.599], [2.06, 8.692, 6.901], [6.916, 9.034, 12.476], [4.978, 3.931, 11.935], [4.371, 6.179, 10.741], [8.544, 2.572, 12.416], [0.52, 2.187, 11.559], [0.243, 6.111, 13.249], [10.15, 5.696, 7.031], [9.701, 7.07, 12.482], [1.544, 3.213, 7.337], [5.978, 0.838, 9.178], [6.539, 0.26, 5.414], [0.088, 8.867, 8.733], [5.784, 6.479, 8.396], [7.687, 3.846, 7.544], [4.573, 2.698, 7.656], [6.953, 7.632, 13.229], [4.917, 7.169, 9.569], [0.469, 8.68, 7.151], [9.09, 5.178, 5.906], [5.879, 8.214, 10.289], [5.279, 3.87, 8.571], [4.385, 9.365, 12.187], [10.352, 9.984, 6.375], [2.512, 3.663, 11.19], [5.814, 9.385, 11.364], [9.738, 0.863, 8.506], [0.445, 5.019, 14.399], [5.798, 6.813, 6.789], [9.173, 5.28, 10.015], [4.536, 1.378, 8.612], [9.944, 0.983, 6.905], [3.575, 8.362, 7.237], [8.498, 7.319, 13.547], [6.461, 5.6, 5.96], [3.262, 3.344, 13.757], [6.073, 9.755, 6.63], [3.691, 1.428, 12.157], [9.519, 5.755, 8.524], [6.605, 8.215, 6.478], [3.15, 3.108, 6.996], [6.627, 10.364, 8.046], [1.504, 2.949, 8.924], [10.481, 7.232, 6.634], [4.313, 1.199, 24.986], [2.981, -0.085, 16.892], [0.811, 7.92, 26.375], [0.808, 9.174, 24.792], [6.708, 7.382, 19.682], [6.06, 5.335, 25.275], [1.476, 4.636, 20.332], [0.813, 6.448, 24.988], [6.059, 3.96, 26.745], [7.807, 9.176, 24.792], [9.56, 5.337, 25.275], [4.312, 2.668, 26.377], [9.892, 3.118, 16.547], [0.766, 4.27, 22.592], [9.345, 0.554, 18.99], [9.599, 5.044, 23.251], [7.81, 6.451, 24.985], [8.487, 9.411, 18.521], [2.533, 5.074, 23.081], [0.814, 3.922, 24.795], [0.697, 2.403, 19.415], [3.153, 2.209, 18.485], [5.125, 5.99, 20.218], [0.902, 0.461, 22.161], [3.802, 0.349, 18.737], [2.562, 1.52, 26.803], [2.56, 3.961, 26.754], [2.302, 6.829, 17.869], [7.838, 4.449, 22.422], [9.556, 1.522, 26.802], [2.562, 6.772, 26.803], [8.189, 6.424, 21.798], [2.625, 0.609, 20.521], [6.617, 2.684, 19.799], [10.188, 4.938, 18.151], [6.06, 9.212, 26.75], [7.811, 1.204, 24.977], [4.311, 6.45, 24.984], [2.62, -0.122, 23.016], [9.558, 0.086, 25.276], [4.245, 4.094, 22.781], [6.059, 6.769, 26.802], [9.56, 6.772, 26.801], [4.317, 9.175, 24.79], [4.308, 3.923, 24.794], [2.56, 0.086, 25.275], [6.673, 4.593, 20.492], [5.544, 7.137, 21.887], [0.81, 1.198, 24.992], [4.287, 0.358, 21.933], [4.312, 7.92, 26.375], [1.163, 2.422, 22.07], [2.561, 9.213, 26.744], [7.81, 2.67, 26.371], [2.78, 2.731, 20.28], [4.909, 1.82, 20.244], [7.811, 3.928, 24.789], [6.065, 1.519, 26.8], [7.81, 7.92, 26.376], [9.559, 3.963, 26.746], [6.063, 0.083, 25.274], [3.769, 2.29, 22.35], [7.506, 0.753, 20.04], [6.587, 9.354, 18.895], [7.802, 0.556, 22.195], [0.606, 7.241, 20.206], [0.81, 2.671, 26.379], [7.739, 9.163, 21.5], [2.561, 5.333, 25.28], [9.556, 9.213, 26.748], [6.019, 0.309, 23.011], [10.356, 0.019, 20.545], [6.363, 6.057, 15.935], [7.945, 4.656, 17.083], [4.678, 6.172, 18.251], [1.846, 1.565, 15.277], [5.829, 7.47, 15.972], [5.068, 9.84, 20.308], [4.218, 7.427, 16.196], [6.408, 8.334, 17.044], [8.71, 2.764, 19.101], [7.114, 7.6, 21.394], [7.936, 1.524, 16.954], [4.044, 8.6, 18.422], [0.094, 3.57, 13.851], [6.044, 8.022, 14.573], [5.986, 4.296, 16.488], [0.077, 8.403, 12.18], [0.463, 9.887, 12.042], [9.923, 5.42, 15.677], [6.032, 4.904, 23.129], [9.589, 0.43, 23.09], [4.06, 4.362, 20.744], [6.477, 3.091, 15.448], [6.409, 0.254, 15.131], [10.117, 3.647, 19.52], [1.918, 5.184, 15.038], [9.325, 1.638, 16.256], [9.646, 4.042, 21.116], [3.047, 0.814, 15.636], [5.848, 3.471, 17.975], [9.925, 2.12, 12.981], [10.227, 0.779, 17.134], [4.356, 1.684, 15.955], [5.709, 0.428, 17.833], [3.168, 6.821, 20.449], [1.898, 9.956, 12.598], [10.034, 0.21, 12.895], [4.335, 4.545, 15.88], [6.098, 1.329, 16.207], [9.404, 4.572, 16.85], [1.771, 6.326, 19.667], [7.468, 2.542, 21.839], [3.753, 7.299, 17.725]]}, "run_times": ["melt and quench of 2 cells with the learned potential PET-MAD, 64 runs (186 atoms): 2,482 to 6,458 s each on 4 vCPUs (AMD EPYC, Intel Xeon).", "r²SCAN relaxation, 127 runs (186 atoms): 178 to 1,046 s each on 16 vCPUs (AMD EPYC, Intel Xeon).", "HSE06 single point, 4 runs (186 atoms): 775 to 1,343 s each on 16 vCPUs (AMD EPYC, Intel Xeon)."]}